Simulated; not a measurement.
{"material": "amorphous SiO₂/largely crystalline HfO₂ with an oxide layer of 50% Dy and 50% Sm", "family": "dipole layers between amorphous silica and largely crystalline hafnia", "design": {"dopant": "Dy", "codopant": "Sm", "share": 50}, "added_cations_1e14_per_cm2": {"Dy": 3.63, "Sm": 3.63}, "method": "Learned potentials made this structure. NEP89 quenched the two films, and PET-MAD relaxed them, and then, with every mass set to 25 u, melted the middle of the stack at 5000 K, held it at 3200 K for 4.5 ps, cooled it to 1400 K in 9 ps and then to 100 K, and relaxed it. r²SCAN in our DFT code at 500 eV (PAW, Γ point, dipole correction) then relaxed it for up to 12 steps, towards 0.12 eV/Å. Atoms tagged 0 stayed where the potentials put them, and those tagged 2 moved as one body. The undoped stacks' and crystalline oxides' values were calculated beforehand in our DFT code, with the same PAW files. A threshold shift is the vacuum step of a blank, which is the same stack with a layer of HfO₂, less this stack's. The learned potential is poor for open 4f shells, so it melted Y in place of Dy, and only the DFT relaxation tells the two apart. There Dy is trivalent, with its 4f electrons held in the core, so their levels are left out of the gap. The learned potential is poor for open 4f shells, so it melted Y in place of Sm, and only the DFT relaxation tells the two apart. There Sm is trivalent, with its 4f electrons held in the core, so their levels are left out of the gap.", "check_against_measurements": "This method missed its check: for six elements, differences between mean shifts were 0.32 V off, where 0.25 was allowed and predicting no change gives 0.44. That supports a large change's direction, and not its size. The other quantities are unchecked. Measured with Dy alone, in other stacks: about −0.25 V from a 1 nm cap, of which an unknown share reached the interface (Van Elshocht et al., Journal of Vacuum Science and Technology B 27, 209, 2009). No measured shift was compared for Sm.", "limits": "There is no silicon channel, gate metal or fixed charge, and the layer was put at the interface by hand. The potentials have no explicit long-range electrostatics. PET-MAD's energies favour large dipoles more than r²SCAN's do, so it probably exaggerates differences between layers. The slab's free faces can set its gap. The melt's height is fixed by an assumed volume for each oxide, which the added thickness mostly repeats.", "note": "This is one small glass. Its step scatters from glass to glass by 0.6 to 1.2 V, depending on the layer, so only the mean of many is a prediction. A state's shares are as our DFT code divides it among the atoms, and another division would give other shares.", "caution": "Some of these results are doubtful; see the notes after them.", "zero_of_the_shifts": "The blank only adds HfO₂ to HfO₂, which should shift nothing, yet its vacuum step lies 0.26 ± 0.05 V from that of the stack with no layer, for an unknown cause. So the zero of these shifts is unsure by about that much, and those from the blank were mostly more negative than the measured ones.", "threshold_shift_of_all_cells_V": {"mean": -0.524, "standard_error": 0.077, "cells": 128, "mean_from_the_stack_with_no_layer": -0.259}, "r2SCAN": {"vacuum_step_hafnia_less_silica_eV": -2.598, "slab_gap_eV": 3.465, "highest_filled_state_shares": {"Si": 0.03, "O": 0.94, "Hf": 0.0, "Dy": 0.02, "Sm": 0.0}, "lowest_empty_state_shares": {"Si": 0.0, "O": 0.45, "Hf": 0.5, "Dy": 0.01, "Sm": 0.02}, "threshold_shift_V": 0.576, "largest_force_left_eV_per_angstrom": 0.759, "dopants": {"Dy": {"effective_coordination_number": 4.66, "oxygen_bond_angstrom": 2.244, "share_of_its_oxygens_on_Si": 0.7, "share_of_its_oxygens_on_Hf": 0.4}, "Sm": {"effective_coordination_number": 6.01, "oxygen_bond_angstrom": 2.364, "share_of_its_oxygens_on_Si": 0.57, "share_of_its_oxygens_on_Hf": 0.57}}, "Si_O_Si_bridges": 38, "oxygens_on_one_Si": 20, "O_O_bonds": 0}, "structure_from_the_learned_potentials": {"cell_angstrom": [10.5, 10.5, 29.0], "elements": "Si O Si O Si O Si Si O O O Si O Si O O O Si O O O O Si O Si O O O O Si O O O O O O Si Si Si Si Si O O O O O Si O O O O O O O O O Si O O O Si Si O O O Si O Si O O Si Si O O Hf Hf O O Hf O Hf O O O O Hf Hf O Hf O Hf O O Hf O O O O O Hf O Hf O O O O Hf O O O O Hf O O Hf O O Hf Hf O O Hf O Hf Hf O Hf O O O Hf O O O Hf O O O O O O Hf Hf O Dy O Sm Dy O O Sm O O O Sm Sm Dy O O O O Dy O O", "tags": "01010000111111011111110110011001001011101000011110000010000101001101001012122112212112211222111221112121111122121111221112221212122122122212122211111111111111111111", "positions_angstrom": [[3.743, 9.258, 7.122], [7.148, 4.918, 10.005], [0.996, 9.025, 6.28], [4.036, 1.138, 10.501], [5.669, 6.847, 7.288], [3.729, 0.395, 7.335], [1.188, 6.043, 5.961], [9.689, 3.949, 5.729], [5.288, 7.961, 11.727], [4.272, 9.027, 15.075], [0.971, 5.878, 15.633], [8.72, 1.181, 9.163], [1.087, 7.47, 9.922], [3.066, 9.599, 14.094], [6.398, 7.084, 8.713], [2.755, 6.084, 11.902], [6.188, 2.753, 10.759], [8.226, 6.711, 16.837], [0.131, 4.642, 9.844], [8.882, 0.016, 10.258], [7.523, 9.444, 12.299], [1.279, 3.953, 12.031], [3.985, 4.706, 6.082], [7.135, 0.968, 16.484], [2.896, 4.474, 11.925], [5.349, 4.508, 5.156], [6.988, 3.467, 6.99], [8.72, 2.636, 9.847], [1.744, 1.352, 11.925], [10.188, 5.199, 8.395], [9.614, 4.097, 7.357], [8.813, 4.038, 11.784], [8.946, 6.193, 8.68], [3.477, 3.138, 6.321], [2.373, 8.166, 13.706], [4.702, 2.614, 8.402], [7.641, 3.516, 10.625], [6.852, 7.987, 12.033], [4.664, 2.576, 10.074], [4.295, 1.884, 7.018], [10.406, 4.657, 11.443], [2.595, 9.152, 5.973], [4.532, 5.652, 7.333], [8.241, 4.316, 5.024], [0.747, 9.041, 7.891], [3.662, 3.735, 10.675], [0.784, 4.291, 15.328], [6.931, 6.988, 13.349], [3.599, 10.195, 12.671], [8.18, 1.117, 5.986], [0.695, 7.567, 5.614], [9.844, 1.242, 7.995], [0.072, 10.287, 5.792], [0.232, 5.026, 5.143], [2.063, 9.734, 10.467], [2.716, 5.594, 5.557], [6.854, 4.629, 5.839], [5.634, 1.477, 6.206], [7.288, 1.22, 8.397], [10.181, 6.02, 12.295], [9.772, 1.103, 6.344], [8.873, 10.296, 11.92], [5.046, 8.304, 6.785], [3.22, 8.6, 8.515], [7.82, 7.311, 10.866], [7.603, 6.409, 9.549], [6.85, 6.189, 6.348], [1.74, 8.702, 9.18], [0.929, 5.877, 7.572], [10.278, 2.436, 5.546], [2.865, 0.386, 11.36], [7.044, 1.832, 6.9], [8.376, 5.52, 15.815], [2.989, 3.017, 21.963], [5.399, 1.6, 17.411], [1.74, 6.509, 23.55], [5.844, 4.764, 23.973], [3.424, 0.902, 17.829], [3.314, 9.977, 19.299], [0.594, 4.76, 23.976], [1.741, 3.011, 23.549], [4.18, 1.134, 20.354], [8.239, 3.011, 21.964], [7.004, 4.787, 19.822], [6.906, 3.782, 14.234], [9.652, 8.259, 22.445], [6.991, 3.012, 23.55], [5.423, 9.902, 18.328], [3.226, 2.872, 19.888], [0.596, 8.26, 23.97], [4.403, 8.263, 22.445], [5.518, 10.013, 22.16], [4.042, 4.784, 20.294], [5.082, 4.0, 14.867], [4.373, 3.237, 18.319], [0.596, 1.262, 23.972], [8.238, 6.515, 21.963], [10.434, 9.439, 17.604], [4.86, 5.934, 15.433], [8.18, 6.637, 19.848], [3.037, 4.765, 23.922], [0.181, 4.463, 18.606], [0.266, 6.508, 22.16], [6.643, 1.724, 19.313], [2.879, 8.344, 17.971], [6.888, 6.585, 17.797], [6.684, 10.039, 19.847], [9.652, 8.158, 20.311], [0.269, 3.012, 22.159], [2.987, 10.011, 21.962], [4.32, 6.24, 18.18], [9.653, 4.76, 22.446], [1.489, 10.474, 19.622], [9.515, 4.8, 20.297], [10.116, 9.983, 19.58], [8.266, 8.212, 16.195], [8.288, 1.265, 23.921], [1.74, 10.01, 23.547], [8.721, 10.173, 16.608], [9.424, 1.316, 20.319], [1.868, 3.262, 14.681], [9.654, 1.262, 22.446], [5.845, 1.262, 23.975], [6.989, 6.512, 23.548], [8.135, 2.912, 19.859], [3.038, 8.262, 23.92], [3.16, 6.614, 19.736], [3.037, 1.264, 23.915], [6.91, 8.116, 20.109], [8.285, 4.763, 23.918], [4.403, 4.763, 22.446], [1.393, 3.172, 19.409], [8.288, 8.262, 23.922], [8.237, 10.013, 21.964], [5.665, 4.807, 18.36], [5.517, 3.012, 22.161], [2.988, 6.512, 21.963], [5.846, 8.265, 23.972], [8.971, 3.355, 18.125], [0.264, 10.011, 22.16], [8.912, 1.241, 12.638], [4.405, 1.262, 22.444], [6.991, 10.012, 23.551], [5.517, 6.514, 22.158], [2.209, 1.759, 16.236], [3.992, 4.338, 13.2], [4.291, 6.915, 13.281], [0.358, 1.567, 13.462], [9.413, 6.516, 18.014], [6.335, 3.607, 16.899], [8.357, 5.414, 13.605], [1.428, 6.124, 18.85], [4.062, 8.308, 20.335], [0.758, 3.604, 16.849], [4.896, 7.868, 16.785], [8.319, 2.973, 15.921], [0.985, 7.789, 11.99], [10.187, 9.502, 12.45], [9.912, 3.834, 14.523], [9.767, 1.088, 15.702], [4.39, 2.258, 15.739], [0.987, 7.509, 17.128], [2.033, 0.162, 14.794], [8.239, 10.112, 18.628]]}, "structure_after_r2SCAN": {"cell_angstrom": [10.5, 10.5, 29.0], "elements": "Si O Si O Si O Si Si O O O Si O Si O O O Si O O O O Si O Si O O O O Si O O O O O O Si Si Si Si Si O O O O O Si O O O O O O O O O Si O O O Si Si O O O Si O Si O O Si Si O O Hf Hf O O Hf O Hf O O O O Hf Hf O Hf O Hf O O Hf O O O O O Hf O Hf O O O O Hf O O O O Hf O O Hf O O Hf Hf O O Hf O Hf Hf O Hf O O O Hf O O O Hf O O O O O O Hf Hf O Dy O Sm Dy O O Sm O O O Sm Sm Dy O O O O Dy O O", "tags": "01010000111111011111110110011001001011101000011110000010000101001101001012122112212112211222111221112121111122121111221112221212122122122212122211111111111111111111", "positions_angstrom": [[3.743, 9.258, 7.122], [7.104, 4.769, 9.77], [0.996, 9.025, 6.28], [3.996, 1.072, 10.421], [5.669, 6.847, 7.288], [3.729, 0.395, 7.335], [1.188, 6.043, 5.961], [9.689, 3.949, 5.729], [5.08, 7.853, 11.555], [4.193, 9.03, 14.943], [0.926, 5.908, 15.319], [8.72, 1.111, 9.144], [1.071, 7.382, 9.839], [2.966, 9.616, 14.004], [6.398, 7.084, 8.713], [2.612, 5.998, 11.83], [6.124, 2.698, 10.753], [8.186, 6.657, 16.61], [0.123, 4.581, 9.818], [8.883, -0.082, 10.199], [7.312, 9.432, 12.061], [1.174, 3.838, 12.002], [3.985, 4.706, 6.082], [7.01, 0.799, 16.278], [2.783, 4.398, 11.841], [5.349, 4.508, 5.156], [6.988, 3.467, 6.99], [8.725, 2.521, 9.904], [1.683, 1.306, 11.765], [10.188, 5.199, 8.395], [9.614, 4.097, 7.357], [8.71, 4.036, 11.674], [8.946, 6.193, 8.68], [3.477, 3.138, 6.321], [2.254, 8.19, 13.633], [4.702, 2.614, 8.402], [7.577, 3.431, 10.536], [6.619, 7.973, 11.952], [4.618, 2.524, 10.045], [4.295, 1.884, 7.018], [10.321, 4.594, 11.396], [2.595, 9.152, 5.973], [4.532, 5.652, 7.333], [8.241, 4.316, 5.024], [0.747, 9.041, 7.891], [3.572, 3.66, 10.619], [0.634, 4.334, 15.089], [6.634, 7.178, 13.415], [3.549, 10.212, 12.608], [8.18, 1.117, 5.986], [0.695, 7.567, 5.614], [9.844, 1.242, 7.995], [0.072, 10.287, 5.792], [0.232, 5.026, 5.143], [2.009, 9.637, 10.458], [2.716, 5.594, 5.557], [6.854, 4.629, 5.839], [5.634, 1.477, 6.206], [7.288, 1.22, 8.397], [10.131, 5.964, 12.216], [9.772, 1.103, 6.344], [8.77, 10.172, 11.848], [5.046, 8.304, 6.785], [3.22, 8.6, 8.515], [7.631, 7.01, 11.009], [7.561, 6.309, 9.52], [6.85, 6.189, 6.348], [1.729, 8.634, 9.148], [0.929, 5.877, 7.572], [10.278, 2.436, 5.546], [2.82, 0.323, 11.268], [7.044, 1.832, 6.9], [8.248, 5.421, 15.628], [2.686, 2.897, 21.765], [5.239, 1.507, 17.173], [1.437, 6.389, 23.351], [5.54, 4.644, 23.775], [3.192, 1.015, 17.819], [3.061, 9.913, 19.157], [0.291, 4.64, 23.778], [1.438, 2.892, 23.351], [3.996, 1.016, 20.202], [7.936, 2.891, 21.766], [6.761, 4.716, 19.397], [6.772, 3.745, 13.954], [9.349, 8.14, 22.247], [6.688, 2.892, 23.352], [5.173, 9.853, 18.154], [3.09, 2.748, 19.611], [0.293, 8.14, 23.772], [4.1, 8.144, 22.247], [5.215, 9.893, 21.962], [3.658, 4.655, 20.174], [4.984, 3.806, 14.705], [4.385, 3.233, 18.172], [0.293, 1.142, 23.774], [7.934, 6.395, 21.765], [10.296, 9.379, 17.489], [4.827, 5.622, 15.553], [7.943, 6.561, 19.607], [2.734, 4.645, 23.724], [-0.038, 4.386, 18.432], [-0.037, 6.388, 21.962], [6.448, 1.572, 19.113], [2.664, 8.379, 17.735], [6.805, 6.673, 17.52], [6.487, 9.957, 19.653], [9.4, 8.046, 20.121], [-0.035, 2.892, 21.961], [2.684, 9.891, 21.764], [4.17, 6.203, 18.078], [9.35, 4.64, 22.248], [1.248, 10.448, 19.469], [9.265, 4.7, 20.112], [9.892, 9.886, 19.426], [8.441, 8.11, 15.912], [7.985, 1.145, 23.723], [1.436, 9.89, 23.349], [8.631, 10.106, 16.409], [9.14, 1.199, 20.129], [1.756, 3.238, 14.652], [9.35, 1.142, 22.248], [5.542, 1.142, 23.777], [6.686, 6.393, 23.35], [7.863, 2.827, 19.655], [2.735, 8.142, 23.722], [2.94, 6.451, 19.578], [2.734, 1.144, 23.717], [6.654, 8.012, 19.886], [7.982, 4.643, 23.72], [4.1, 4.643, 22.248], [1.287, 3.044, 18.98], [7.985, 8.142, 23.724], [7.934, 9.894, 21.766], [5.591, 4.831, 17.791], [5.214, 2.892, 21.963], [2.685, 6.392, 21.765], [5.543, 8.145, 23.774], [8.78, 3.212, 17.98], [-0.039, 9.891, 21.962], [8.893, 1.087, 12.632], [4.102, 1.142, 22.246], [6.688, 9.892, 23.352], [5.214, 6.394, 21.96], [1.867, 1.708, 16.208], [3.843, 4.271, 13.125], [4.168, 6.846, 13.275], [0.358, 1.689, 13.291], [9.3, 6.394, 17.828], [6.231, 3.388, 16.558], [8.14, 5.533, 13.367], [1.257, 6.032, 18.6], [3.774, 8.203, 20.147], [0.308, 3.704, 16.582], [4.772, 7.952, 16.757], [8.309, 2.907, 15.662], [0.911, 7.718, 11.903], [9.956, 9.22, 12.366], [9.85, 3.86, 14.174], [9.797, 1.043, 15.661], [4.172, 2.104, 15.592], [0.824, 7.461, 16.907], [1.93, 0.188, 14.679], [8.038, 9.956, 18.416]]}, "notes_on_the_results": {"known_limit": "Where our DFT code holds a lanthanide's 4f shell in the core, it uses pslibrary's PAW files with an added f projector. That projector was set by agreement with VASP, so a repeat in VASP isn't wholly independent. "}, "run_times": ["melt and quench of 2 cells with the learned potential PET-MAD, 64 runs (164 atoms): 3,714 to 6,602 s each on 4 vCPUs (AMD EPYC).", "r²SCAN relaxation in our DFT code, 128 runs (164 atoms): 125 to 1,239 s each on 16 vCPUs (AMD EPYC, Intel Xeon).", "HSE06 single point in our DFT code, 4 runs (164 atoms): 522 to 854 s each on 16 vCPUs (AMD EPYC, Intel Xeon)."]}